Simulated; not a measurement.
{"subject": "A step of wet etching: the Ga–P bond of Ga(OH)₂(H₂O)–PH₂, attacked in water by acetic acid, with 3 further water molecules", "context": "The cluster is a free molecule that stands for one site of GaP, with no lattice to hold it. A metal starts with at most four neighbours here, fewer than it has in many solids, and so may react far more easily than its film. Its levels include its uptake of water, which is taken to be fast, so they aren't like for like with a nonmetal's. It can take up only the case's own few waters, which it shares with any second metal, so it may still have too few. The etchant is met in etchants and developers with acetic acid. Clusters and etchants are crossed systematically, so this needn't be a workable etch, and one step's rate isn't a film's etch rate.", "cluster_smiles": "[OH][Ga:1]([OH])(<-[OH2])[PH2:2]", "etchant_smiles": "[OH:3]C(C)=O", "numbered_atoms": "1 is the centre, 2 leaves it, and 3 or an atom like it attacks. Protons on N, O, S and halogens are free to move, so the names are of the starting forms.", "total_charge": 0, "method": {"search": "A learned potential (OrbMol-v2), with a correction for the solvent that we fitted to DFT, searched at random for the complexes, intermediates and saddles, with protons passing directly or by way of the other molecules. It kept only paths on which the named etchant breaks the named bond, though a water may bind the centre too, and which leave the cluster's other bonds whole. So an attack by another of the molecules, on another bond or on a capping group may be faster. Most of that search ran on a quicker network that we taught to copy the potential, which then refined the lowest. A second search tried more of the waters on each metal, and other ways of sharing them and their protons, at the minima and saddles of the likelier paths, and a third did so again at those that then seemed to decide the barrier. DFT converged those that seemed clearly lower, and ωB97M-V chose among them. B3LYP-D4 binds each of a metal's ligands about 10 kJ/mol more weakly than ωB97M-V. That, and its liking for H₃O⁺, were then allowed for in choosing those forms, the paths and the side wells. All structures are closed shells, so no path by way of radicals, or of the solid's own electrons and holes, was searched.", "structures_and_vibrations": "B3LYP-D4 in PySCF, in a C-PCM continuum of water with SMD's radii (but at least 2 Å for metals), then converged the lowest candidates, followed each saddle downhill to both its ends by relaxations in short steps, and gave the vibrations, by differences of its forces. Its basis is def2-SVP on H to F, and def2-TZVP on heavier atoms without the main groups' f functions, with diffuse functions on N, chalcogens and halogens. Every structure, vibration and energy here is from DFT or beyond. ", "energies": "Final energies are single points by PySCF, in the def2-TZVPD basis with density fitting, in SMD's continuum of water at 25 °C, with SMD18's radii for Br and I and at least 2 Å for each metal. Elements past Kr have def2's scalar-relativistic core potentials, and there is no other relativity, no spin–orbit coupling and no counterpoise correction. The second continuum is C-PCM, with 1.2 times the van der Waals radii (1.32 Å for H, and at least 2.4 Å for metals) and no surface tensions. The values in a vacuum are on the same structures. There most ions with two or more negative charges don't bind their last electrons, which only the basis holds in. CCSD(T) is a composite estimate of its basis limit in a vacuum, with ωB97M-V's solvation energy added: Hartree–Fock in quadruple zeta, MP2's correlation extrapolated from triple and quadruple zeta (both by PySCF), and Psi4's DLPNO-CCSD(T) less its local MP2 in triple zeta, with its normal cut-offs, but for a tight one on pairs and looser ones on triples. The bases are jun-cc-pV(n+d)Z for H, B to F and Al to Cl, cc-pwCVnZ for the d block, and aug-cc-pwCVnZ less its highest diffuse shell for the heavier p block, with core potentials from Cu on. The d block's outer cores and the heavier p block's d shells are correlated, and other cores are frozen. On 14 small reactions of ours, the local approximation was 0.014 eV (0.6% of their mean size) from canonical CCSD(T) on average, and at most 0.04 eV (3%), and bound every complex a little too weakly.", "charges_and_bond_orders": "Charges, Wiberg's bond orders (both in intrinsic atomic orbitals) and frontier levels are ωB97M-V's in SMD. Atoms are numbered by their lines in that point's own structure, and angles are in degrees.", "free_energies": "A free energy adds to each method's energy the zero-point and thermal terms of a rigid rotor and harmonic oscillator, with Grimme's free-rotor entropy for soft modes, at 1 mol/L. Each state is the lowest arrangement that was found for it, with no symmetry number or entropy of conformers, so values are for one bond. Changes of conformer and of hydrogen bonds, the moves of protons away from an intermediate's centre or within the reactants' and products' complexes, and a metal's uptake of water are all taken to be fast.", "barriers_and_rates": "The barrier is the largest rise in free energy along the path, from the separate reactants, their complex, or any intermediate that is reached before that rise's top. B3LYP-D4, with estimated thermal terms, judges which minima off the path are so reached. But where such a minimum seemed deep enough to raise the barrier, and its way in lay within about 30 kJ/mol of that top, ωB97M-V at 25 °C settles it for all methods. Every method's barrier is along the path that is lowest by ωB97M-V, which needn't be its own lowest. Rates are Eyring's, with no tunnelling or recrossing. The continuum is that of pure water at 25 °C at every temperature, which is a rough stand-in for a hot or concentrated bath, and its own entropy is counted in the energy. Bringing molecules together costs a gas's entropy here, so a barrier from the separate reactants probably grows too fast with temperature, by roughly 15 kJ/mol in 100 K, and these rates give no reliable activation energy."}, "known_errors": "These calculations missed their check against measurements, in every method. On 31 measured rates of molecules in water, ωB97M-V's barriers are 13 kJ/mol (17%) off on average, which is over a hundredfold in rate. It orders 49 of 53 clearly different pairs of molecules' rates rightly, but its differences are about as far off as the measured ones are large. Against 19 etch rates of Si, Ge and their compounds, each taken as one site's barrier, it's 27 kJ/mol (30%) off, and orders only 16 of 21 clear pairs rightly, so it doesn't predict selectivities. Its 22 activation energies are 30 kJ/mol (51%) too low on average. No molecule tested an oxidation, fluoride's attack on Si, or any bond of Si or Ge but Si–O, and nothing tested HfO₂, ZrO₂, a low-k film or any III–V compound but AlN. For metals, ωB97M-V's barriers are 15 kJ/mol (29%) too low on average for eight exchanges on dissolved Al and Ga. Against nine etch rates of metals' oxides they are 44 (54%) too low, and order only 8 of 14 clear pairs rightly. In our own tests, three new searches in place of the one, with an earlier and less thorough way of following them up, moved 102 barriers by 4 kJ/mol (6%) on average, 13 of them by over 10, and by at most 26. Converging and vibrating the structures again in a triple-zeta basis on every atom moved 21 smaller cases' barriers by 1.2 kJ/mol (1.4%) on average, and by at most 4. The forces leave out the grid's response. Adding it, on a finer grid, moved 34 structures' free energies by 0.3 kJ/mol on average (0.4% of a typical barrier), and by at most 3.", "separate_reactants": {"about": "The zero of every level is the cluster alone at 1 mol/L, and the etchant together with its waters at 1 mol/L, each in the continuum. Its metal has taken up no more water there, so the other levels include any that it then binds.", "cluster": {"centre": "Ga2", "centre's_charge": 1.12, "centre's_neighbours": [{"atoms": "Ga2–P5", "group": "PH₂, which leaves", "length_ang": 2.334, "bond_order": 0.93, "charge": -0.23}, {"atoms": "Ga2–O1", "group": "OH", "length_ang": 1.851, "bond_order": 0.69, "charge": -0.94, "hydrogen_bonds_accepted": 0, "angle_from_the_leaving_atom": 122}, {"atoms": "Ga2–O3", "group": "OH", "length_ang": 1.849, "bond_order": 0.69, "charge": -0.94, "hydrogen_bonds_accepted": 0, "angle_from_the_leaving_atom": 123}, {"atoms": "Ga2–O4", "group": "OH₂", "length_ang": 2.085, "bond_order": 0.33, "charge": -0.68, "hydrogen_bonds_accepted": 0, "angle_from_the_leaving_atom": 106}], "highest_filled_eV": -9.185, "lowest_empty_eV": 0.52}, "etchant_with_its_waters": {"molecules": "C₂H₄O₂ + 3 H₂O", "highest_filled_eV": -10.681}}, "mechanism": "binding first: the metal takes a new group, beside its waters or in place of one, and the bond breaks afterwards", "lowest_path_found": [{"point": "the reactants' complex", "molecules": "GaH₇PO₃⁺ + C₂H₃O₂⁻ + 3 H₂O", "free_energy_at_25_C_kJ_per_mol": {"ωB97M-V": -8.1, "PBE0-D3(BJ)": -21.3, "r²SCAN-D4": -21.8, "LC-ωPBE-D3(BJ)": -11.6, "ωB97M-V in C-PCM": -14.7}, "energy_without_thermal_terms_by_ωB97M-V_kJ_per_mol": -69.8, "centre": "Ga2", "centre's_charge": 1.13, "centre's_neighbours": [{"atoms": "Ga2–P5", "group": "PH₂, which leaves", "length_ang": 2.324, "bond_order": 0.97, "charge": -0.2}, {"atoms": "Ga2–O1", "group": "OH", "length_ang": 1.851, "bond_order": 0.68, "charge": -0.87, "hydrogen_bonds_accepted": 1, "angle_from_the_leaving_atom": 123}, {"atoms": "Ga2–O3", "group": "OH₂", "length_ang": 1.953, "bond_order": 0.46, "charge": -0.74, "hydrogen_bonds_accepted": 0, "angle_from_the_leaving_atom": 113}, {"atoms": "Ga2–O4", "group": "OH₂", "length_ang": 1.942, "bond_order": 0.47, "charge": -0.74, "hydrogen_bonds_accepted": 0, "angle_from_the_leaving_atom": 111}]}, {"point": "saddle 1", "what": "Between the two ends of its descents, Ga2–O9 forms.", "unstable_mode_per_cm": "107i", "that_mode_mostly_changes": ["Ga2–O9"], "free_energy_at_25_C_kJ_per_mol": {"ωB97M-V": 24.2, "PBE0-D3(BJ)": 21.0, "r²SCAN-D4": 15.7, "LC-ωPBE-D3(BJ)": 28.0, "ωB97M-V in C-PCM": 24.1}, "energy_without_thermal_terms_by_ωB97M-V_kJ_per_mol": -43.6, "centre": "Ga2", "centre's_charge": 1.07, "centre's_neighbours": [{"atoms": "Ga2–P5", "group": "PH₂, which leaves", "length_ang": 2.324, "bond_order": 0.96, "charge": -0.2}, {"atoms": "Ga2–O1", "group": "OH₂", "length_ang": 2.007, "bond_order": 0.41, "charge": -0.7, "hydrogen_bonds_accepted": 0, "angle_from_the_leaving_atom": 107}, {"atoms": "Ga2–O3", "group": "OH", "length_ang": 1.833, "bond_order": 0.72, "charge": -0.94, "hydrogen_bonds_accepted": 0, "angle_from_the_leaving_atom": 132}, {"atoms": "Ga2–O4", "group": "OH₂", "length_ang": 1.997, "bond_order": 0.4, "charge": -0.71, "hydrogen_bonds_accepted": 0, "angle_from_the_leaving_atom": 112}, {"atoms": "Ga2–O9", "group": "O(C)", "length_ang": 2.674, "bond_order": 0.14, "charge": -0.68, "hydrogen_bonds_accepted": 1, "angle_from_the_leaving_atom": 84}]}, {"point": "intermediate 1", "what": "an intermediate with the bond whole, and a new group other than water on the metal", "molecules": "GaC₂H₈PO₄ + 4 H₂O", "free_energy_at_25_C_kJ_per_mol": {"ωB97M-V": -21.8, "PBE0-D3(BJ)": -27.4, "r²SCAN-D4": -29.1, "LC-ωPBE-D3(BJ)": -21.2, "ωB97M-V in C-PCM": -27.3}, "energy_without_thermal_terms_by_ωB97M-V_kJ_per_mol": -85.8, "centre": "Ga2", "centre's_charge": 1.08, "centre's_neighbours": [{"atoms": "Ga2–P5", "group": "PH₂, which leaves", "length_ang": 2.326, "bond_order": 0.97, "charge": -0.2}, {"atoms": "Ga2–O1", "group": "OH₂", "length_ang": 1.963, "bond_order": 0.45, "charge": -0.72, "hydrogen_bonds_accepted": 0, "angle_from_the_leaving_atom": 111}, {"atoms": "Ga2–O3", "group": "OH", "length_ang": 1.854, "bond_order": 0.67, "charge": -0.88, "hydrogen_bonds_accepted": 1, "angle_from_the_leaving_atom": 123}, {"atoms": "Ga2–O6", "group": "O(C)", "length_ang": 1.934, "bond_order": 0.48, "charge": -0.63, "hydrogen_bonds_accepted": 1, "angle_from_the_leaving_atom": 116}]}, {"point": "saddle 2", "what": "Between the two ends of its descents, H15 moves from O12 to P5.", "unstable_mode_per_cm": "1077i", "that_mode_mostly_changes": ["O12–H15", "P5–H15"], "free_energy_at_25_C_kJ_per_mol": {"ωB97M-V": 51.8, "PBE0-D3(BJ)": 32.5, "r²SCAN-D4": 27.4, "LC-ωPBE-D3(BJ)": 36.9, "ωB97M-V in C-PCM": 45.4}, "energy_without_thermal_terms_by_ωB97M-V_kJ_per_mol": -4.0, "centre": "Ga2", "centre's_charge": 1.15, "centre's_neighbours": [{"atoms": "Ga2–P5", "group": "PH₃, which leaves", "length_ang": 2.36, "bond_order": 0.78, "charge": 0.04}, {"atoms": "Ga2–O1", "group": "OH", "length_ang": 1.846, "bond_order": 0.7, "charge": -0.94, "hydrogen_bonds_accepted": 0, "angle_from_the_leaving_atom": 117}, {"atoms": "Ga2–O3", "group": "OH", "length_ang": 1.871, "bond_order": 0.61, "charge": -0.85, "hydrogen_bonds_accepted": 2, "angle_from_the_leaving_atom": 106}, {"atoms": "Ga2–O6", "group": "O(C)", "length_ang": 1.92, "bond_order": 0.51, "charge": -0.65, "hydrogen_bonds_accepted": 0, "angle_from_the_leaving_atom": 113}], "other_changing_bonds": [{"atoms": "P5–H15", "length_ang": 1.628, "bond_order": 0.61}, {"atoms": "O12–H15", "length_ang": 1.329, "bond_order": 0.32}]}, {"point": "intermediate 2", "what": "an intermediate with the bond whole, and a new group other than water on the metal", "molecules": "GaC₂H₁₀PO₅ + 3 H₂O", "free_energy_at_25_C_kJ_per_mol": {"ωB97M-V": -2.6, "PBE0-D3(BJ)": -2.7, "r²SCAN-D4": -12.9, "LC-ωPBE-D3(BJ)": -10.0, "ωB97M-V in C-PCM": -9.4}, "energy_without_thermal_terms_by_ωB97M-V_kJ_per_mol": -57.8, "centre": "Ga2", "centre's_charge": 1.21, "centre's_neighbours": [{"atoms": "Ga2–P5", "group": "PH₃, which leaves", "length_ang": 2.63, "bond_order": 0.47, "charge": 0.24}, {"atoms": "Ga2–O1", "group": "OH", "length_ang": 1.861, "bond_order": 0.65, "charge": -0.88, "hydrogen_bonds_accepted": 1, "angle_from_the_leaving_atom": 86}, {"atoms": "Ga2–O3", "group": "OH₂", "length_ang": 1.961, "bond_order": 0.44, "charge": -0.73, "hydrogen_bonds_accepted": 0, "angle_from_the_leaving_atom": 87}, {"atoms": "Ga2–O4", "group": "OH", "length_ang": 1.86, "bond_order": 0.65, "charge": -0.9, "hydrogen_bonds_accepted": 1, "angle_from_the_leaving_atom": 86}, {"atoms": "Ga2–O6", "group": "O(C)", "length_ang": 2.008, "bond_order": 0.43, "charge": -0.63, "hydrogen_bonds_accepted": 0, "angle_from_the_leaving_atom": 179}], "imaginary_modes_counted_as_real_per_cm": ["16i"]}, {"point": "saddle 3", "what": "Between the two ends of its descents, Ga2–P5 breaks.", "unstable_mode_per_cm": "39i", "that_mode_mostly_changes": ["Ga2–P5"], "free_energy_at_25_C_kJ_per_mol": {"ωB97M-V": -5.7, "PBE0-D3(BJ)": -2.1, "r²SCAN-D4": -11.2, "LC-ωPBE-D3(BJ)": -7.8, "ωB97M-V in C-PCM": -12.8}, "energy_without_thermal_terms_by_ωB97M-V_kJ_per_mol": -59.2, "note": "By ωB97M-V, with the thermal terms, it lies under a neighbouring minimum, and so is no barrier from that side.", "centre": "Ga2", "centre's_charge": 1.3, "centre's_neighbours": [{"atoms": "Ga2–P5", "group": "PH₃, which leaves", "length_ang": 3.168, "bond_order": 0.21, "charge": 0.12}, {"atoms": "Ga2–O1", "group": "OH", "length_ang": 1.838, "bond_order": 0.67, "charge": -0.88, "hydrogen_bonds_accepted": 1, "angle_from_the_leaving_atom": 84}, {"atoms": "Ga2–O3", "group": "OH₂", "length_ang": 1.942, "bond_order": 0.45, "charge": -0.73, "hydrogen_bonds_accepted": 0, "angle_from_the_leaving_atom": 78}, {"atoms": "Ga2–O4", "group": "OH", "length_ang": 1.829, "bond_order": 0.72, "charge": -0.93, "hydrogen_bonds_accepted": 0, "angle_from_the_leaving_atom": 77}, {"atoms": "Ga2–O6", "group": "O(C)", "length_ang": 1.936, "bond_order": 0.49, "charge": -0.64, "hydrogen_bonds_accepted": 0, "angle_from_the_leaving_atom": 175}]}, {"point": "the products' complex", "molecules": "GaC₂H₇O₅ + H₃P + 3 H₂O", "free_energy_at_25_C_kJ_per_mol": {"ωB97M-V": -21.5, "PBE0-D3(BJ)": -18.5, "r²SCAN-D4": -28.6, "LC-ωPBE-D3(BJ)": -22.2, "ωB97M-V in C-PCM": -31.0}, "energy_without_thermal_terms_by_ωB97M-V_kJ_per_mol": -71.9, "centre": "Ga2", "centre's_charge": 1.36, "centre's_neighbours": [{"atoms": "Ga2–P5", "group": "PH₃, which leaves", "length_ang": 4.145, "bond_order": 0, "charge": 0.07}, {"atoms": "Ga2–O1", "group": "OH", "length_ang": 1.837, "bond_order": 0.68, "charge": -0.88, "hydrogen_bonds_accepted": 1}, {"atoms": "Ga2–O3", "group": "OH", "length_ang": 1.841, "bond_order": 0.67, "charge": -0.88, "hydrogen_bonds_accepted": 1}, {"atoms": "Ga2–O4", "group": "OH₂", "length_ang": 1.939, "bond_order": 0.46, "charge": -0.71, "hydrogen_bonds_accepted": 0}, {"atoms": "Ga2–O9", "group": "O(C)", "length_ang": 1.909, "bond_order": 0.5, "charge": -0.66, "hydrogen_bonds_accepted": 0}], "imaginary_modes_counted_as_real_per_cm": ["38i"]}], "barrier": {"at_25_C_kJ_per_mol": {"ωB97M-V": 73.6, "PBE0-D3(BJ)": 59.9, "r²SCAN-D4": 56.5, "LC-ωPBE-D3(BJ)": 58.0, "ωB97M-V in C-PCM": 72.7}, "range_over_the_methods_kJ_per_mol": 17.1, "that_range_as_percent_of_ωB97M-V's_barrier": 23, "by_ωB97M-V_it_runs": "from intermediate 1 to saddle 2", "its_parts_by_ωB97M-V_kJ_per_mol": {"energy_in_a_vacuum": 96.0, "the_continuum": -14.2, "zero_point_energy": -11.9, "thermal_enthalpy": -2.9, "minus_T_times_entropy": 6.7}, "the_same_rise_by_the_structures'_B3LYP-D4_kJ_per_mol": 60.2}, "rates": [{"celsius": 25, "barrier_by_ωB97M-V_kJ_per_mol": 73.6, "log10_of_the_rate_per_second_with_1_mol_per_L_of_etchant": {"ωB97M-V": -0.1, "PBE0-D3(BJ)": 2.3, "r²SCAN-D4": 2.9, "LC-ωPBE-D3(BJ)": 2.6, "ωB97M-V in C-PCM": 0.1}}, {"celsius": 80, "barrier_by_ωB97M-V_kJ_per_mol": 74.6, "log10_of_the_rate_per_second_with_1_mol_per_L_of_etchant": {"ωB97M-V": 1.8, "PBE0-D3(BJ)": 3.9, "r²SCAN-D4": 4.4, "LC-ωPBE-D3(BJ)": 4.1, "ωB97M-V in C-PCM": 2.0}}], "another_path": {"mechanism": "binding first: the metal takes a new group, beside its waters or in place of one, and the bond breaks afterwards", "points": ["the reactants' complex", {"point": "saddle 4", "what": "Between the two ends of its descents, H19 moves from O6 to P5.", "unstable_mode_per_cm": "959i", "that_mode_mostly_changes": ["O6–H19", "P5–H19"], "free_energy_at_25_C_kJ_per_mol": {"ωB97M-V": 60.1, "PBE0-D3(BJ)": 38.2, "r²SCAN-D4": 33.0, "LC-ωPBE-D3(BJ)": 43.9, "ωB97M-V in C-PCM": 60.7}, "energy_without_thermal_terms_by_ωB97M-V_kJ_per_mol": 8.6, "centre": "Ga2", "centre's_charge": 1.2, "centre's_neighbours": [{"atoms": "Ga2–P5", "group": "PH₃, which leaves", "length_ang": 2.364, "bond_order": 0.76, "charge": 0.06}, {"atoms": "Ga2–O1", "group": "OH", "length_ang": 1.85, "bond_order": 0.66, "charge": -0.88, "hydrogen_bonds_accepted": 1, "angle_from_the_leaving_atom": 116}, {"atoms": "Ga2–O3", "group": "OH", "length_ang": 1.838, "bond_order": 0.72, "charge": -0.93, "hydrogen_bonds_accepted": 0, "angle_from_the_leaving_atom": 118}, {"atoms": "Ga2–O4", "group": "OH₂", "length_ang": 1.961, "bond_order": 0.43, "charge": -0.73, "hydrogen_bonds_accepted": 0, "angle_from_the_leaving_atom": 101}], "other_changing_bonds": [{"atoms": "P5–H19", "length_ang": 1.597, "bond_order": 0.65}, {"atoms": "O6–H19", "length_ang": 1.37, "bond_order": 0.29}]}, {"point": "intermediate 3", "what": "an intermediate with the bond whole, and no new group other than water on the metal", "molecules": "GaH₉PO₄⁺ + C₂H₃O₂⁻ + 2 H₂O", "free_energy_at_25_C_kJ_per_mol": {"ωB97M-V": 10.3, "PBE0-D3(BJ)": 6.7, "r²SCAN-D4": -4.0, "LC-ωPBE-D3(BJ)": 1.6, "ωB97M-V in C-PCM": 6.7}, "energy_without_thermal_terms_by_ωB97M-V_kJ_per_mol": -43.9, "centre": "Ga2", "centre's_charge": 1.23, "centre's_neighbours": [{"atoms": "Ga2–P5", "group": "PH₃, which leaves", "length_ang": 2.628, "bond_order": 0.47, "charge": 0.25}, {"atoms": "Ga2–O1", "group": "OH₂", "length_ang": 2.044, "bond_order": 0.38, "charge": -0.72, "hydrogen_bonds_accepted": 0, "angle_from_the_leaving_atom": 176}, {"atoms": "Ga2–O3", "group": "OH₂", "length_ang": 1.931, "bond_order": 0.47, "charge": -0.74, "hydrogen_bonds_accepted": 0, "angle_from_the_leaving_atom": 87}, {"atoms": "Ga2–O4", "group": "OH", "length_ang": 1.863, "bond_order": 0.63, "charge": -0.89, "hydrogen_bonds_accepted": 1, "angle_from_the_leaving_atom": 87}, {"atoms": "Ga2–O12", "group": "OH", "length_ang": 1.849, "bond_order": 0.69, "charge": -0.94, "hydrogen_bonds_accepted": 0, "angle_from_the_leaving_atom": 87}]}, {"point": "saddle 5", "what": "Between the two ends of its descents, Ga2–O6 forms and H15 moves from O9 to O3.", "unstable_mode_per_cm": "676i", "that_mode_mostly_changes": ["O9–H15", "O3–H15"], "free_energy_at_25_C_kJ_per_mol": {"ωB97M-V": 20.3, "PBE0-D3(BJ)": 11.6, "r²SCAN-D4": 2.4, "LC-ωPBE-D3(BJ)": 6.0, "ωB97M-V in C-PCM": 13.7}, "energy_without_thermal_terms_by_ωB97M-V_kJ_per_mol": -30.8, "centre": "Ga2", "centre's_charge": 1.19, "centre's_neighbours": [{"atoms": "Ga2–P5", "group": "PH₃, which leaves", "length_ang": 2.4, "bond_order": 0.7, "charge": 0.34}, {"atoms": "Ga2–O1", "group": "OH", "length_ang": 1.847, "bond_order": 0.66, "charge": -0.89, "hydrogen_bonds_accepted": 1, "angle_from_the_leaving_atom": 114}, {"atoms": "Ga2–O3", "group": "OH₂", "length_ang": 1.894, "bond_order": 0.54, "charge": -0.8, "hydrogen_bonds_accepted": 0, "angle_from_the_leaving_atom": 104}, {"atoms": "Ga2–O4", "group": "OH", "length_ang": 1.853, "bond_order": 0.67, "charge": -0.88, "hydrogen_bonds_accepted": 1, "angle_from_the_leaving_atom": 111}, {"atoms": "Ga2–O6", "group": "O(C)", "length_ang": 2.924, "bond_order": 0.08, "charge": -0.66, "hydrogen_bonds_accepted": 1, "angle_from_the_leaving_atom": 66}], "other_changing_bonds": [{"atoms": "O3–H15", "length_ang": 1.183, "bond_order": 0.43}, {"atoms": "O9–H15", "length_ang": 1.236, "bond_order": 0.4}], "other_imaginary_modes_counted_as_real_per_cm": ["29i"]}, "intermediate 2", "saddle 3", "the products' complex"], "barrier_at_25_C_kJ_per_mol": {"ωB97M-V": 81.9, "PBE0-D3(BJ)": 65.6, "r²SCAN-D4": 62.1, "LC-ωPBE-D3(BJ)": 65.0, "ωB97M-V in C-PCM": 88.0}}, "net_reaction": {"about": "That bond's reaction with the neutral reagent, between separate molecules in the continuum with no explicit water, each at 1 mol/L but for water, which is pure. Against eight measured equilibria, ωB97M-V's net reactions are 28 kJ/mol (109%) too favourable for the four in which HF replaces a borate's OH, and 6 (47%) off on average for the rest.", "smiles": "CC(=O)O + [OH][Ga]([OH])(<-[OH2])[PH2] >> CC(=O)[O][Ga]([OH])([OH])<-[OH2] + P", "free_energy_at_25_C_kJ_per_mol": {"ωB97M-V": -33.5, "PBE0-D3(BJ)": -27.3, "r²SCAN-D4": -35.8, "LC-ωPBE-D3(BJ)": -32.8, "CCSD(T)": -29.0, "ωB97M-V in C-PCM": -39.4}, "energy_without_thermal_terms_by_ωB97M-V_kJ_per_mol": -32.6}, "other_saddles_or_held_points": {"about": "These are the structures' own B3LYP-D4 energies, with no thermal terms, above the reactants' complex. None is on the paths above.", "list": [{"between": ["the reactants' complex", "intermediate 2"], "is_a_saddle": true, "energy_kJ_per_mol": 87.1, "changing_bonds_ang": ["P–H 1.61", "O–H 1.35"]}]}, "starts_in_the_search": 8372, "series": ["Ga(OH)₂(H₂O) bound to an element of group V, in which what changes is the group that leaves", "M(OH)₂(H₂O)–PH₂, in which what changes is the element M", "Ga(OH)₂(H₂O)–PH₂ with each etchant"], "structures_ang": {"the separate cluster": ["O -1.151 -0.376 1.801", "Ga -0.416 0.372 0.276", "O -0.012 2.095 0.812", "O 1.518 -0.405 0.326", "P -1.247 -0.120 -1.848", "H -1.547 -1.241 1.620", "H 0.282 2.644 0.070", "H 1.588 -1.322 0.006", "H 1.930 -0.399 1.209", "H -0.044 0.250 -2.509", "H -0.902 -1.498 -1.764"], "the reactants' complex": ["O -2.904 -0.431 0.027", "Ga -1.261 -1.268 -0.140", "O -0.177 -0.656 1.366", "O -0.389 -0.212 -1.517", "P -1.036 -3.544 -0.557", "O 2.300 -0.819 0.821", "C 2.803 -0.687 -0.335", "C 4.310 -0.781 -0.462", "O 2.133 -0.453 -1.385", "O -0.694 1.791 2.229", "O -2.772 2.153 0.522", "O -0.980 2.358 -1.507", "H -3.565 -0.988 0.465", "H -0.363 0.280 1.686", "H 0.640 -0.292 -1.432", "H -0.619 0.769 -1.525", "H 0.326 -3.559 -0.145", "H -1.537 -3.916 0.722", "H 0.828 -0.703 1.122", "H 4.606 -1.109 -1.468", "H 4.731 0.225 -0.293", "H 4.729 -1.454 0.299", "H -1.467 2.059 1.672", "H 0.021 2.397 1.979", "H -2.956 1.180 0.373", "H -3.625 2.591 0.655", "H -1.697 2.428 -0.828", "H -1.387 2.640 -2.341"], "saddle 1": ["O -2.148 2.188 0.148", "Ga -0.892 0.859 0.975", "O 0.612 1.505 0.151", "O -1.556 -0.691 -0.096", "P -1.496 0.672 3.211", "O 2.268 -0.786 0.315", "C 1.694 -1.437 1.239", "C 2.547 -2.254 2.190", "O 0.443 -1.410 1.444", "O -1.968 2.194 -2.433", "O 1.611 -0.869 -2.332", "O -0.984 -0.339 -2.632", "H -3.082 2.092 0.397", "H 1.284 0.790 0.136", "H -1.404 -0.590 -1.088", "H -0.892 -1.350 0.222", "H -0.163 0.814 3.680", "H -1.809 2.052 3.354", "H 1.814 -0.824 -1.363", "H 2.703 -1.659 3.106", "H 3.529 -2.485 1.756", "H 2.030 -3.179 2.481", "H -1.328 2.852 -2.746", "H -2.105 2.228 -0.870", "H -0.001 -0.520 -2.597", "H 2.204 -0.221 -2.742", "H -1.354 -0.948 -3.289", "H -1.556 1.314 -2.616"], "intermediate 1": ["O 1.799 -0.784 -0.442", "Ga 1.033 0.390 0.933", "O 1.280 2.060 0.165", "O 0.664 -0.529 -2.773", "P 1.831 -0.177 3.043", "O -0.851 0.091 0.616", "C -1.490 -0.956 1.067", "C -2.973 -0.952 0.806", "O -0.925 -1.890 1.653", "O 1.260 -3.172 0.542", "O -0.121 3.368 -1.704", "O -1.452 0.974 -2.002", "H 1.685 -1.743 -0.163", "H 1.772 2.650 0.753", "H -0.132 0.040 -2.584", "H 1.204 -0.019 -3.397", "H 2.501 1.061 3.244", "H 0.637 0.241 3.693", "H -1.057 1.879 -1.999", "H -3.411 0.000 1.140", "H -3.461 -1.796 1.308", "H -3.138 -1.026 -0.281", "H 1.915 -3.420 1.214", "H 0.443 2.922 -1.014", "H 0.483 3.567 -2.435", "H 1.385 -0.684 -1.364", "H 0.505 -2.791 1.047", "H -1.384 0.695 -1.065"], "saddle 2": ["O -3.371 -0.117 -0.653", "Ga -1.599 0.176 -0.228", "O -1.032 -1.283 0.797", "O 1.478 -0.473 1.519", "P -0.090 0.345 -2.035", "O -1.638 1.762 0.854", "C -0.604 2.458 1.233", "C -0.943 3.744 1.943", "O 0.568 2.110 1.031", "O 3.358 -1.307 -0.217", "O -0.172 -3.409 -0.620", "O 1.617 -2.059 -2.085", "H -3.723 0.577 -1.230", "H -1.634 -1.486 1.529", "H 0.904 -0.939 -2.150", "H 1.266 0.469 1.337", "H -0.849 0.540 -3.205", "H 0.598 1.567 -1.936", "H 2.694 -1.008 0.464", "H -1.533 4.386 1.271", "H -1.573 3.522 2.818", "H -0.035 4.271 2.260", "H -0.555 -2.658 -0.091", "H 3.858 -2.022 0.205", "H 0.977 -2.649 -1.589", "H 0.615 -0.913 1.324", "H 2.332 -1.836 -1.418", "H -0.913 -3.769 -1.130"], "intermediate 2": ["O -0.056 0.037 -2.123", "Ga -0.246 0.709 -0.399", "O -0.155 -0.538 1.111", "O -0.847 2.403 0.082", "P -2.790 0.079 -0.617", "O 1.699 1.169 -0.210", "C 2.586 0.725 0.611", "C 3.976 1.284 0.445", "O 2.341 -0.120 1.504", "O -1.669 1.823 2.660", "O -0.830 -2.963 0.440", "O -0.617 -2.593 -2.227", "H 0.856 0.151 -2.433", "H -0.417 -1.494 0.891", "H 0.818 -0.521 1.403", "H -1.751 -3.149 0.679", "H -3.505 0.804 -1.593", "H -3.165 -1.232 -0.970", "H -1.414 2.125 1.755", "H 4.666 0.864 1.187", "H 3.942 2.380 0.543", "H 4.338 1.058 -0.571", "H -3.631 0.284 0.496", "H -0.099 3.015 0.166", "H -1.341 0.910 2.681", "H -0.821 -2.898 -0.553", "H -1.443 -2.697 -2.723", "H -0.427 -1.614 -2.235"], "saddle 3": ["O -0.719 1.100 -1.387", "Ga -0.972 1.026 0.432", "O -0.777 -0.749 1.197", "O -2.176 2.076 1.322", "P -3.741 -0.317 -0.320", "O 0.763 1.696 0.970", "C 1.737 1.041 1.519", "C 3.036 1.793 1.634", "O 1.637 -0.139 1.911", "O 1.778 0.270 -2.005", "O 1.689 -2.377 -1.415", "O -0.836 -2.667 -0.532", "H -1.440 0.694 -1.891", "H -0.833 -1.512 0.520", "H 0.167 -0.730 1.558", "H 1.771 -1.415 -1.649", "H -4.413 -0.829 0.817", "H -4.827 0.451 -0.807", "H 0.860 0.591 -1.800", "H 3.467 1.885 0.623", "H 3.745 1.262 2.281", "H 2.856 2.810 2.009", "H -3.967 -1.444 -1.149", "H -1.717 2.638 1.966", "H 2.355 0.760 -1.399", "H 1.927 -2.858 -2.222", "H -1.449 -2.447 -1.251", "H 0.075 -2.608 -0.931"], "the products' complex": ["O -1.098 1.656 -1.306", "Ga 0.002 0.630 -0.251", "O -0.261 0.534 1.568", "O -0.480 -1.150 -0.851", "P 1.749 -2.995 0.740", "O 1.714 2.633 0.069", "C 2.388 1.739 -0.464", "C 3.846 1.881 -0.791", "O 1.838 0.593 -0.772", "O -3.650 0.780 -1.469", "O -2.509 -0.757 2.318", "O -2.917 -1.563 -0.261", "H -1.011 2.601 -1.113", "H -0.062 1.371 2.014", "H -1.464 -1.392 -0.625", "H 0.102 -1.840 -0.451", "H 2.508 -2.190 1.626", "H 2.857 -3.632 0.127", "H 1.477 -4.030 1.670", "H 4.413 1.097 -0.266", "H 3.993 1.723 -1.871", "H 4.219 2.871 -0.503", "H -2.728 1.153 -1.450", "H -3.877 0.707 -2.408", "H -1.697 -0.225 2.097", "H -3.156 -0.113 2.642", "H -3.303 -0.771 -0.715", "H -2.893 -1.312 0.698"], "saddle 4": ["O 0.656 -1.449 3.123", "Ga 0.216 -2.027 1.422", "O -0.267 -3.800 1.415", "O -1.416 -0.987 1.103", "P 1.604 -1.232 -0.319", "O 0.726 1.437 -1.264", "C -0.009 1.482 -2.325", "C -0.172 2.846 -2.955", "O -0.566 0.478 -2.817", "O -0.734 1.530 1.178", "O 1.138 1.198 3.135", "O -1.911 -1.414 -1.421", "H 1.388 -1.958 3.503", "H -0.232 -4.176 0.522", "H -1.709 -1.142 0.146", "H -1.213 0.010 1.157", "H 1.632 -2.198 -1.342", "H 2.943 -1.231 0.114", "H 1.137 0.186 -0.887", "H 0.818 3.257 -3.206", "H -0.631 3.528 -2.221", "H -0.797 2.799 -3.856", "H -0.226 1.617 0.344", "H -0.050 1.517 1.895", "H 0.995 0.215 3.203", "H 0.885 1.555 4.000", "H -2.824 -1.301 -1.727", "H -1.381 -0.738 -1.919"], "intermediate 3": ["O -0.091 0.269 -2.065", "Ga -1.199 0.610 -0.383", "O 0.287 -0.003 0.688", "O -2.496 -0.642 -0.855", "P -2.522 0.904 1.870", "O 2.332 1.015 -2.055", "C 3.103 0.598 -1.138", "C 4.587 0.861 -1.279", "O 2.697 -0.001 -0.097", "O -2.590 -2.733 0.828", "O -0.215 -2.205 2.010", "O -1.339 2.441 -0.591", "H 0.895 0.590 -2.035", "H 0.132 -0.850 1.215", "H 1.244 -0.014 0.293", "H -1.115 -2.444 1.660", "H -2.047 1.869 2.780", "H -3.870 1.307 1.776", "H -3.363 -2.614 1.400", "H 4.802 1.847 -0.833", "H 4.885 0.896 -2.336", "H 5.176 0.108 -0.738", "H -2.661 -0.198 2.737", "H -2.323 -1.006 -1.737", "H -2.605 -1.956 0.201", "H -0.347 -2.017 2.952", "H -0.482 0.634 -2.875", "H -0.877 2.732 -1.392"], "saddle 5": ["O -0.495 0.096 -1.863", "Ga -1.195 0.367 -0.175", "O -0.150 -0.425 1.193", "O -2.874 -0.417 -0.187", "P -1.323 2.676 0.464", "O 1.333 1.822 -0.386", "C 2.217 1.499 0.434", "C 3.578 2.152 0.413", "O 2.039 0.594 1.339", "O -2.866 -3.019 0.540", "O -0.105 -3.038 0.584", "O 0.297 -2.493 -2.098", "H 0.333 0.604 -1.901", "H -0.069 -1.411 1.038", "H 0.928 0.060 1.267", "H -1.086 -3.155 0.587", "H -0.936 3.570 -0.544", "H -2.594 3.141 0.846", "H -2.915 -2.069 0.247", "H 3.847 2.496 1.423", "H 3.605 2.992 -0.292", "H 4.328 1.401 0.113", "H -0.509 3.007 1.557", "H -3.494 0.034 0.405", "H -3.261 -3.528 -0.184", "H 0.115 -2.935 -0.373", "H 1.219 -2.487 -2.396", "H 0.032 -1.535 -2.053"]}, "run_times": ["search by a learned potential (OrbMol-v2) plus a model of solvation (28 atoms): 570 s on 32 vCPUs (Intel Xeon).", "convergence of saddles, with the descents to their ends, by B3LYP-D4 in C-PCM water, in PySCF, 6 runs (28 atoms): 652 to 1,076 s each on 8 vCPUs (AMD EPYC, Intel Xeon).", "relaxation of the lowest candidates by B3LYP-D4 in C-PCM water, in PySCF, 6 runs (28 atoms): 294 to 687 s each on 8 vCPUs (AMD EPYC, Intel Xeon).", "search by a learned potential (OrbMol-v2) plus a model of solvation, 7 runs (11 to 28 atoms): 83 to 1,986 s each on 16 vCPUs (AMD EPYC, Intel Xeon).", "vibrations by B3LYP-D4 in C-PCM water, in PySCF, 10 runs (28 atoms): 468 to 896 s each on 32 vCPUs (AMD EPYC, Intel Xeon).", "def2-TZVPD single points in PySCF, in four functionals in SMD water, and in ωB97M-V also in C-PCM and a vacuum, 12 runs (28 atoms): 531 to 877 s each on 8 vCPUs (AMD EPYC, Intel Xeon).", "relaxation of the lowest candidates by B3LYP-D4 in C-PCM water, in PySCF, 6 runs (4 to 17 atoms): 14 to 272 s each on 4 vCPUs (AMD EPYC).", "vibrations by B3LYP-D4 in C-PCM water, in PySCF, 3 runs (4 to 11 atoms): 8 to 197 s each on 4 vCPUs (AMD EPYC).", "vibrations by B3LYP-D4 in C-PCM water, in PySCF, 3 runs (15 to 17 atoms): 131 to 196 s each on 16 vCPUs (AMD EPYC).", "search by a learned potential (OrbMol-v2) plus a model of solvation, 2 runs (4 to 8 atoms): 14 to 22 s each on 4 vCPUs (AMD EPYC).", "def2-TZVPD single points in PySCF, in four functionals in SMD water, and in ωB97M-V also in C-PCM and a vacuum, 6 runs (4 to 17 atoms): 18 to 294 s each on 4 vCPUs (AMD EPYC, Intel Xeon)."]}